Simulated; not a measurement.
{"formula": "BaZn2Si2O7", "space_group": "Cmcm", "property": "electric field gradients and quadrupole couplings", "method": {"name": "r²SCAN", "program": "dft", "known_error": "In our tests on 74 crystals, 83 quadrupole couplings of various elements lay typically 10% from the measured ones, and within 25% four times in five, though small ones can be far off."}, "notes": ["The gradients are for atoms at rest. Vzz is the tensor's principal value of largest size. A coupling is the size of eQVzz/h, for the isotope's tabulated quadrupole moment Q (Stone, IAEA, INDC(NDS)-0833, 2021). A site's number counts its element's sites in the structure's order.", "The remaining notes are on the crystal's structure and ground state.", "The gap in r²SCAN is typically 20 to 30% too narrow, by our tests."], "caution": "Some of these results are doubtful; see the notes after them.", "values": {"sites": {"Ba": {"Vzz_1e21_V_per_m2": 15.4, "asymmetry": 0.28, "isotope": "137Ba", "quadrupole_coupling_size_MHz": 88.1, "highest_NQR_line_MHz": 44.6}, "Zn": {"Vzz_1e21_V_per_m2": 1.15, "asymmetry": 0.86, "Vzz_axis": "at 79° to its shortest bond (to O)", "isotope": "67Zn", "quadrupole_coupling_size_MHz": 3.39, "highest_NQR_line_MHz": 0.919}, "Si": {"Vzz_1e21_V_per_m2": 3.11, "asymmetry": 0.59}, "O1": {"Vzz_1e21_V_per_m2": 6.9, "asymmetry": 0.25, "isotope": "17O", "quadrupole_coupling_size_MHz": 4.27, "highest_NQR_line_MHz": 1.27}, "O2": {"Vzz_1e21_V_per_m2": -5.14, "asymmetry": 0.35, "isotope": "17O", "quadrupole_coupling_size_MHz": 3.18, "highest_NQR_line_MHz": 0.933}, "O3": {"Vzz_1e21_V_per_m2": 5.49, "asymmetry": 0.59, "isotope": "17O", "quadrupole_coupling_size_MHz": 3.4, "highest_NQR_line_MHz": 0.962}}}, "structure": {"cell": {"a": 12.96, "b": 7.838, "c": 6.625}, "sites": [["Ba", "4c", 0, 0.2335, 0.25], ["Zn", "8e", 0.2747, 0, 0], ["Si", "8g", 0.1187, 0.7962, 0.25], ["O", "4c", 0, 0.8811, 0.25], ["O", "8g", 0.1929, 0.9663, 0.25], ["O", "16h", 0.1317, 0.3104, 0.5445]], "relaxed_in": "r²SCAN", "starting_structure": "a calculated one from the Materials Project"}, "ground_state": {"method": "r²SCAN", "program": "dft", "energy_above_hull_meV_per_atom": 0, "magnetic_order": "none"}, "notes_on_the_results": {"notes": ["Where the asymmetry is near 1, Vzz's sign and axis say little.", "The remaining notes are on the crystal's structure and ground state.", "The crystal's relaxation began in space group Cmc2_1 with 24 atoms in the primitive cell, and ended within 0.03 Å of the higher symmetry of space group Cmcm."]}, "run_times": {"this_property": ["r²SCAN single point with electric field gradients (24 atoms, 120 k-points): 8 s on 16 vCPUs (AMD EPYC)."]}}